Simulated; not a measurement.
{"material": "amorphous SiO₂/largely crystalline HfO₂ with an oxide layer of Ho, at 3.6×10¹⁴ cations/cm²", "family": "thinner and thicker dipole layers between amorphous silica and largely crystalline hafnia", "design": {"dopant": "Ho", "codopant": null, "share": 50, "cations": 4}, "added_cations_1e14_per_cm2": {"Ho": 3.63}, "method": "Learned potentials made this structure. NEP89 quenched the two films, and PET-MAD relaxed them, and then, with every mass set to 25 u, melted the middle of the stack at 5000 K, held it at 3200 K for 4.5 ps, cooled it to 1400 K in 9 ps and then to 100 K, and relaxed it. r²SCAN in our DFT code at 500 eV (PAW, Γ point, dipole correction) then relaxed it for up to 12 steps, towards 0.12 eV/Å. Atoms tagged 0 stayed where the potentials put them, and those tagged 2 moved as one body. The undoped stacks' and crystalline oxides' values were calculated beforehand in our DFT code, with the same PAW files. A threshold shift is the vacuum step of a blank, which is the same stack with a layer of HfO₂, less this stack's. The learned potential is poor for open 4f shells, so it melted Y in place of Ho, and only the DFT relaxation tells the two apart. There Ho is trivalent, with its 4f electrons held in the core, so their levels are left out of the gap. The blank's layer has as many cations as this one. What HSE06 adds to the blank is taken from a blank with eight. No cell was tested for whether bonds still join the silica to the hafnia.", "check_against_measurements": "At this dose the method failed its check. With La, Al and Y, mean shifts from the blank were 0.165 V off, where predicting no shift gives 0.166, though the three came out in the measured order. From the stack with no layer, which wasn't the check's zero, they were 0.05 V off. The measured values were interpolated or scaled from other doses, and the other elements and quantities are unchecked at this one. No measured shift was compared for Ho.", "limits": "There is no silicon channel, gate metal or fixed charge, and the layer was put at the interface by hand. The potentials have no explicit long-range electrostatics. PET-MAD's energies favour large dipoles more than r²SCAN's do, so it probably exaggerates differences between layers. The slab's free faces can set its gap. The melt's height is fixed by an assumed volume for each oxide, which the added thickness mostly repeats.", "note": "This is one small glass. Its step scatters from glass to glass by 0.6 to 1.2 V, depending on the layer, so only the mean of many is a prediction. A state's shares are as our DFT code divides it among the atoms, and another division would give other shares.", "caution": "Some of these results are doubtful; see the notes after them.", "zero_of_the_shifts": "The blank only adds HfO₂ to HfO₂, which should shift nothing, yet its vacuum step lies 0.21 ± 0.05 V from that of the stack with no layer, for an unknown cause. So the zero of these shifts is unsure by about that much, and those from the blank were mostly more negative than the measured ones. This layer's mean shift is negative from the blank and positive from the stack with no layer, so the calculation doesn't show which way it moves a threshold.", "threshold_shift_of_all_cells_V": {"mean": -0.063, "standard_error": 0.062, "cells": 128, "mean_from_the_stack_with_no_layer": 0.15}, "r2SCAN": {"vacuum_step_hafnia_less_silica_eV": -2.315, "slab_gap_eV": 3.563, "highest_filled_state_shares": {"Si": 0.03, "O": 0.95, "Hf": 0.0, "Ho": 0.01}, "lowest_empty_state_shares": {"Si": 0.0, "O": 0.39, "Hf": 0.61, "Ho": 0.01}, "threshold_shift_V": 0.714, "largest_force_left_eV_per_angstrom": 0.095, "dopants": {"Ho": {"effective_coordination_number": 4.68, "oxygen_bond_angstrom": 2.229, "share_of_its_oxygens_on_Si": 0.4, "share_of_its_oxygens_on_Hf": 0.75}}, "Si_O_Si_bridges": 40, "oxygens_on_one_Si": 16, "O_O_bonds": 0}, "structure_from_the_learned_potentials": {"cell_angstrom": [10.5, 10.5, 28.0], "elements": "Si Si O O Si O O Si O Si Si Si O O O O Si Si O O O O Si O O O O O Si O Si O O O O O Si O Si O Si O O O O O O O O O Si O Si Si Si Si O Si O O O O O Si Si O O O O O O Si O O O O O O Hf O O O O O Hf O O Hf O Hf O O Hf O O O Hf Hf O Hf Hf O O Hf O O O O Hf Hf O Hf Hf Hf O O O O Hf O O O O O O O Hf O Hf Hf O O Hf O O O O Hf Hf Hf O Hf O O Ho Ho Ho O Ho O O O O O", "tags": "1001111011100101110100101010010110101001110001111110100011100001001110101122122121122222211111211212222112122221212111122211111121222121212111221111111111", "positions_angstrom": [[0.858, 5.967, 12.884], [10.06, 7.42, 6.35], [2.42, 7.739, 7.488], [3.747, 8.084, 9.814], [8.094, 9.962, 16.05], [0.739, 3.538, 9.498], [9.011, 4.577, 10.169], [6.4, 3.985, 6.896], [6.02, 8.548, 11.166], [2.788, 0.777, 12.077], [6.304, 3.586, 13.724], [7.18, 6.887, 6.044], [9.618, 8.591, 7.402], [4.387, 0.849, 11.978], [2.889, 2.609, 8.412], [0.613, 9.405, 9.854], [10.483, 4.224, 10.725], [7.861, 3.648, 9.544], [6.654, 5.325, 5.954], [0.618, 5.621, 11.314], [2.307, 5.9, 5.693], [6.117, 7.909, 5.313], [5.314, 4.595, 11.019], [0.992, 3.598, 6.887], [4.088, 4.075, 10.111], [8.722, 7.001, 5.484], [8.514, 8.674, 12.153], [6.251, 1.048, 8.46], [8.091, 9.01, 7.767], [6.618, 3.752, 10.594], [3.432, 8.661, 8.339], [2.154, 0.82, 10.598], [2.39, 9.902, 12.87], [0.709, 1.144, 8.334], [6.759, 9.29, 16.858], [4.889, 4.062, 7.466], [6.974, 8.563, 12.519], [2.571, 5.163, 8.167], [4.986, 8.916, 5.938], [10.331, 0.693, 12.737], [1.522, 0.07, 9.281], [2.143, 2.04, 12.874], [0.806, 8.001, 5.446], [0.138, 6.085, 7.111], [6.625, 2.439, 6.315], [6.318, 9.944, 13.246], [6.848, 0.805, 11.076], [6.594, 7.362, 13.526], [1.058, 7.586, 13.186], [8.346, 2.086, 9.453], [4.73, 7.595, 11.008], [2.778, 10.134, 8.331], [0.499, 2.103, 13.008], [1.266, 2.675, 8.221], [3.678, 4.028, 8.533], [6.469, 0.862, 6.836], [5.405, 6.15, 10.699], [5.938, 0.762, 12.39], [10.068, 5.692, 13.838], [7.447, 4.266, 8.096], [7.717, 10.283, 6.779], [4.834, 8.659, 7.544], [3.55, 8.438, 5.252], [7.396, 0.746, 9.574], [1.484, 5.181, 6.941], [7.299, 7.582, 7.529], [10.413, 3.229, 11.983], [8.013, 9.767, 9.228], [7.826, 4.019, 13.884], [5.354, 0.035, 5.911], [3.862, 7.52, 12.36], [2.321, 7.546, 5.874], [1.814, 8.319, 15.642], [7.611, 4.286, 19.019], [3.616, 4.338, 22.697], [6.061, 7.832, 22.745], [0.975, 2.994, 17.672], [6.381, 6.08, 20.933], [7.498, 0.832, 21.213], [1.649, 9.578, 18.241], [3.66, 6.077, 20.737], [5.74, 2.153, 17.333], [4.286, 9.256, 15.399], [8.914, 9.58, 20.736], [7.498, 4.331, 21.219], [8.868, 7.832, 22.694], [3.614, 0.833, 22.688], [2.249, 7.829, 21.215], [6.056, 0.827, 22.738], [3.086, 8.755, 17.198], [4.978, 4.606, 17.833], [0.177, 2.713, 14.483], [10.22, 9.693, 18.671], [7.45, 5.903, 16.814], [8.862, 0.834, 22.689], [2.634, 4.468, 19.107], [3.04, 8.338, 13.949], [10.162, 6.08, 22.322], [10.306, 5.476, 16.307], [2.249, 4.331, 21.219], [4.914, 9.578, 22.316], [6.38, 2.582, 20.931], [1.134, 9.58, 20.935], [8.626, 6.25, 18.482], [2.718, 4.437, 16.282], [6.06, 4.327, 22.748], [4.441, 10.373, 17.811], [8.908, 2.585, 20.737], [4.911, 6.078, 22.324], [2.246, 0.832, 21.217], [3.659, 2.588, 20.738], [3.676, 4.826, 14.633], [7.501, 7.83, 21.218], [1.227, 5.018, 17.666], [1.13, 6.079, 20.928], [9.375, 10.25, 16.985], [7.291, 0.512, 19.136], [9.929, 7.643, 17.92], [9.696, 2.803, 18.589], [8.866, 4.338, 22.694], [3.662, 9.578, 20.732], [1.129, 2.58, 20.927], [8.463, 8.634, 15.182], [8.687, 3.188, 16.788], [10.364, 1.043, 19.197], [10.144, 4.802, 18.907], [9.459, 4.08, 15.019], [6.16, 2.022, 13.392], [10.161, 9.579, 22.324], [4.049, 6.013, 18.738], [0.811, 7.828, 22.744], [0.805, 0.832, 22.746], [4.911, 2.58, 22.324], [4.773, 7.796, 18.117], [0.809, 4.328, 22.745], [7.324, 0.738, 15.475], [3.618, 7.831, 22.687], [5.306, 0.606, 16.01], [10.16, 2.581, 22.322], [6.109, 9.525, 18.75], [7.405, 7.825, 19.153], [6.743, 3.848, 17.221], [6.385, 9.579, 20.925], [8.908, 6.082, 20.736], [10.287, 7.497, 15.434], [0.015, 9.276, 11.882], [3.486, 2.719, 17.55], [4.132, 6.646, 15.052], [6.252, 7.419, 15.559], [5.207, 4.35, 12.682], [3.766, 1.725, 15.68], [2.402, 6.826, 17.956], [5.605, 4.035, 15.146], [2.171, 5.199, 13.433]]}, "structure_after_r2SCAN": {"cell_angstrom": [10.5, 10.5, 28.0], "elements": "Si Si O O Si O O Si O Si Si Si O O O O Si Si O O O O Si O O O O O Si O Si O O O O O Si O Si O Si O O O O O O O O O Si O Si Si Si Si O Si O O O O O Si Si O O O O O O Si O O O O O O Hf O O O O O Hf O O Hf O Hf O O Hf O O O Hf Hf O Hf Hf O O Hf O O O O Hf Hf O Hf Hf Hf O O O O Hf O O O O O O O Hf O Hf Hf O O Hf O O O O Hf Hf Hf O Hf O O Ho Ho Ho O Ho O O O O O", "tags": "1001111011100101110100101010010110101001110001111110100011100001001110101122122121122222211111211212222112122221212111122211111121222121212111221111111111", "positions_angstrom": [[0.818, 6.009, 12.794], [10.06, 7.42, 6.35], [2.42, 7.739, 7.488], [3.73, 8.068, 9.804], [8.006, 9.957, 15.955], [0.723, 3.545, 9.478], [8.977, 4.58, 10.177], [6.4, 3.985, 6.896], [6.007, 8.548, 11.118], [2.78, 0.794, 12.035], [6.253, 3.582, 13.639], [7.18, 6.887, 6.044], [9.618, 8.591, 7.402], [4.377, 0.877, 11.879], [2.889, 2.609, 8.412], [0.596, 9.397, 9.827], [10.46, 4.23, 10.692], [7.853, 3.639, 9.535], [6.654, 5.325, 5.954], [0.59, 5.636, 11.24], [2.307, 5.9, 5.693], [6.117, 7.909, 5.313], [5.31, 4.597, 10.969], [0.992, 3.598, 6.887], [4.06, 4.083, 10.108], [8.722, 7.001, 5.484], [8.488, 8.705, 12.131], [6.251, 1.048, 8.46], [8.091, 9.01, 7.767], [6.593, 3.717, 10.566], [3.432, 8.661, 8.339], [2.107, 0.833, 10.58], [2.42, 9.908, 12.819], [0.709, 1.144, 8.334], [6.653, 9.275, 16.728], [4.889, 4.062, 7.466], [6.947, 8.563, 12.478], [2.571, 5.163, 8.167], [4.986, 8.916, 5.938], [10.345, 0.697, 12.729], [1.509, 0.062, 9.263], [2.146, 2.059, 12.844], [0.806, 8.001, 5.446], [0.138, 6.085, 7.111], [6.625, 2.439, 6.315], [6.249, 9.932, 13.201], [6.878, 0.802, 11.066], [6.563, 7.339, 13.452], [0.985, 7.627, 13.068], [8.361, 2.085, 9.437], [4.737, 7.572, 10.967], [2.778, 10.134, 8.331], [0.501, 2.116, 12.982], [1.266, 2.675, 8.221], [3.678, 4.028, 8.533], [6.469, 0.862, 6.836], [5.438, 6.143, 10.632], [5.912, 0.757, 12.334], [10.053, 5.708, 13.775], [7.447, 4.266, 8.096], [7.717, 10.283, 6.779], [4.834, 8.659, 7.544], [3.55, 8.438, 5.252], [7.407, 0.75, 9.558], [1.484, 5.181, 6.941], [7.299, 7.582, 7.529], [10.414, 3.237, 11.954], [8.025, 9.77, 9.226], [7.772, 4.034, 13.747], [5.354, 0.035, 5.911], [3.869, 7.461, 12.317], [2.321, 7.546, 5.874], [1.723, 8.273, 15.521], [7.434, 4.269, 18.879], [3.438, 4.284, 22.531], [5.883, 7.779, 22.579], [0.845, 2.919, 17.522], [6.202, 6.027, 20.767], [7.319, 0.779, 21.047], [1.543, 9.501, 18.133], [3.482, 6.024, 20.57], [5.598, 2.112, 17.209], [4.216, 9.211, 15.284], [8.736, 9.526, 20.57], [7.32, 4.278, 21.053], [8.69, 7.779, 22.528], [3.436, 0.78, 22.522], [2.071, 7.776, 21.048], [5.878, 0.774, 22.572], [2.974, 8.699, 17.075], [4.815, 4.537, 17.675], [0.147, 2.751, 14.442], [10.114, 9.629, 18.576], [7.299, 5.874, 16.677], [8.684, 0.781, 22.523], [2.494, 4.415, 18.958], [2.982, 8.305, 13.852], [9.984, 6.026, 22.156], [10.115, 5.496, 16.252], [2.071, 4.278, 21.053], [4.736, 9.524, 22.15], [6.201, 2.529, 20.764], [0.956, 9.527, 20.769], [8.506, 6.189, 18.324], [2.579, 4.377, 16.142], [5.882, 4.274, 22.582], [4.313, 10.336, 17.658], [8.73, 2.532, 20.57], [4.733, 6.025, 22.158], [2.068, 0.779, 21.051], [3.481, 2.535, 20.572], [3.614, 4.799, 14.551], [7.323, 7.776, 21.052], [1.094, 4.947, 17.53], [0.952, 6.026, 20.761], [9.263, 10.257, 16.917], [7.132, 0.482, 18.982], [9.799, 7.623, 17.829], [9.583, 2.711, 18.436], [8.688, 4.284, 22.528], [3.484, 9.524, 20.566], [0.951, 2.527, 20.761], [8.397, 8.627, 15.106], [8.558, 3.168, 16.646], [10.273, 0.978, 19.118], [10.013, 4.703, 18.781], [9.369, 4.085, 14.917], [6.113, 2.014, 13.342], [9.983, 9.526, 22.158], [3.911, 5.957, 18.587], [0.633, 7.774, 22.578], [0.627, 0.779, 22.58], [4.733, 2.527, 22.157], [4.641, 7.754, 18.021], [0.631, 4.275, 22.578], [7.242, 0.736, 15.386], [3.44, 7.778, 22.521], [5.203, 0.58, 15.86], [9.982, 2.527, 22.155], [5.963, 9.475, 18.599], [7.26, 7.759, 18.994], [6.601, 3.806, 17.078], [6.207, 9.525, 20.759], [8.73, 6.029, 20.57], [10.203, 7.488, 15.317], [-0.031, 9.307, 11.83], [3.382, 2.683, 17.388], [4.08, 6.6, 15.03], [6.159, 7.415, 15.464], [5.158, 4.349, 12.618], [3.687, 1.714, 15.512], [2.277, 6.754, 17.785], [5.555, 4.013, 15.058], [2.148, 5.282, 13.354]]}, "notes_on_the_results": {"known_limit": "Where our DFT code holds a lanthanide's 4f shell in the core, it uses pslibrary's PAW files with an added f projector. That projector was set by agreement with VASP, so a repeat in VASP isn't wholly independent. "}, "run_times": ["melt and quench of 2 cells with the learned potential PET-MAD, 64 runs (154 atoms): 1,901 to 5,498 s each on 4 vCPUs (AMD EPYC, Intel Xeon).", "r²SCAN relaxation in our DFT code, 128 runs (154 atoms): 103 to 530 s each on 16 vCPUs (AMD EPYC, Intel Xeon).", "HSE06 single point in our DFT code, 4 runs (154 atoms): 610 to 1,066 s each on 16 vCPUs (AMD EPYC, Intel Xeon)."]}